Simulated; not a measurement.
{"formula": "TbPO4", "space_group": "I4_1/amd", "property": "point defect", "of": {"defect": "Mg on Tb's site"}, "method": {"name": "r²SCAN supercell at one k-point, searched from several starting structures in PBEsol, corrected for its size, and set against HSE06's band edges", "program": "VASP 6.6.1, with our DFT code for the band edges and the permittivity, and pydefect 0.10.1 for the correction", "known_error": "Twenty-four acceptors' levels were 0.26 eV from measured ones on average, and mostly too deep, and localised holes were up to 0.8 eV too deep; formation energies were 0.5 eV off for Schottky and Frenkel pairs, nearly all in halides, and a like calculation of neutral oxygen vacancies was 0.8 eV off."}, "notes": ["Charges from +1 to −1 were calculated, in a supercell of 72 atoms whose images lie 9.8 Å apart. There, at one mean-value k-point, away from Γ, VASP relaxed eight defect structures with PBEsol, and then, with r²SCAN, the best at each charge that the defect held. A relaxation stops, often at its first step in the second functional, once it is predicted to gain under 4 meV more in the first or 8 meV in the second, and that gain is counted. One that runs out of steps may have up to 50 meV left. The size correction (after Kumagai and Oba) uses a static permittivity of 8.1 to 9.1 by axis.", "Aligned by the mean electrostatic potential, HSE06's valence-band top lies 0.82 eV below r²SCAN's, and its conduction-band bottom 0.34 eV above r²SCAN's, whose gap is 6.72 eV with the supercell's settings. The 4f electrons of Tb are held in the core, so any band edge, level or trapping that they would bring is left out. Unless it is said below, a deep level stays put while those edges move, so its depth changes by that edge's shift.", "The competing phases have Tb only as trivalent, so a real phase with another valence could raise the defect's least cost.", "A real Tb ion may take a hole itself, and turn tetravalent, so a state or level that has holes on other atoms may not be real.", "The remaining notes are on the crystal's structure and ground state.", "Tb is calculated as trivalent, with its 4f electrons held in the core, so their moment and levels are left out. Its PAW file is pslibrary's, regenerated with an added f projector that was set by agreement with VASP.", "Tb's filled 4f level can really lie above the anions' bands, and narrow the gap greatly.", "The gap in r²SCAN is usually too narrow, unless a real 4f level lies inside it."], "caution": "Some of these results are doubtful; see the notes after them.", "values": {"host_band_gap_eV": 7.88, "stable_charges": [0, -1], "further_charges_may_be_stable": true, "transition_levels": [{"charges": "0/-1", "above_valence_band_eV": 1.36, "below_conduction_band_eV": 6.52, "kind": "hole localised at the defect"}], "formation_energy_with_fermi_level_at_valence_band_top_eV": {"0": 2.24, "-1": 3.6}, "formation_energy_with_fermi_level_in_mid_gap_eV": -0.33, "growth_for_these_energies": {"favours_the_defect": "most", "chemical_potentials_from_elements_at_0_K_eV": {"Mg": -5.52, "Tb": -9.61}, "in_equilibrium_with": ["O₂ gas at 1000 K and 1 bar", "solid Mg₂P₂O₇ from the Materials Project"]}, "unpaired_electrons_outside_4f_shells": {"0": 1, "-1": 0}, "capture_of_a_carrier": {"charge_before": 0, "captures": "electron", "zero_phonon_line_eV": 6.52, "relaxation_energy_eV": 1.19, "mean_phonon_energy_meV": 76, "huang_rhys_factor": 15.8, "classical_barrier_to_nonradiative_capture_eV": 5.96, "emission_peak_if_radiative_eV": 5.33, "emission_width_at_300_K_eV": 0.75}}, "structure": {"origin_choice": 2, "cell": {"a": 6.925, "c": 6.044}, "sites": [["Tb", "4a", 0, 0.75, 0.125], ["P", "4b", 0, 0.25, 0.375], ["O", "16h", 0, 0.0757, 0.2164]], "relaxed_in": "r²SCAN", "starting_structure": "a measured one from the Crystallography Open Database"}, "ground_state": {"method": "r²SCAN", "program": "our DFT code", "energy_above_hull_meV_per_atom": 0, "magnetic_order_without_4f_moments": "none"}, "notes_on_the_results": {"notes": ["At the level (0/−1) the hole is localised on a pair of O that were 2.41 Å apart. Its energy is taken from the orbital that it empties, in the distorted cell with that orbital filled, since r²SCAN would spread it out, and moves with the valence-band top from r²SCAN to HSE06. It isn't known whether the defect can turn positive, since no starting structure put a second hole into the first one's distortion.", "At a charge of −1, it has 8 O at 2.26 to 2.40 Å, where Tb had 8 O at 2.32 to 2.39 Å. At a charge of 0 the defect has the localised hole. It is shared by two O, which close from 2.41 to 2.28 Å and hold 43% and 40% of its orbital.", "At a charge of 0 the defect can capture an electron from the conduction-band bottom, which frees 6.52 eV. The atoms then move, by 2.6 amu^½ Å in mass-weighted distance, and give 1.19 eV to phonons, so the emission peaks at 5.33 eV. Of that relaxation, 0.36 eV is the correction for the cell's size, mostly for the ions' polarisation beyond it. The motion and its forces are only those within the cell. By the forces that set off that motion, the phonons' mean energy is 76 meV, and so the Huang–Rhys factor is 16. That makes the band 0.71 eV wide at half its height in the cold, and 0.75 eV at 300 K. The two states' parabolas cross 6.0 eV up, which is the classical barrier to capture without light. Any error in HSE06's gap passes into these energies. Stiff modes rule the phonons' mean energy, so the Huang–Rhys factor is a lower bound. The electron is taken from its band's edge, though by this method it first traps itself in this crystal, by 0.48 eV, which would lower the zero-phonon line by as much. In our tests in GaN, this method's emission peaks were 0.15 to 0.9 eV too low.", "By this method a hole also traps itself in the perfect crystal, by 0.53 eV, so no more than the rest of its depth binds it to the defect.", "O₂ is taken as no richer than at 1000 K and 1 bar, and all else is at 0 K. With the Fermi level less than 4.28 eV below the conduction-band bottom its energy is below zero, so it would form until it had pushed the Fermi level back.", "Only the nearest neighbours are listed, so longer bonds may be left out. HSE06 often makes so wide a gap too narrow, by a few tenths of an eV or, in the widest, by over 2 eV, so levels may lie further from one edge or both than is given, and one just inside the true gap may be missed. The edges' error also passes into the formation energies of charged states, and of those with a shallow or localised carrier.", "The remaining notes are on the crystal's structure and ground state.", "Only estimates put some other structures of this formula higher, so one may still be lower. They rest partly on a stored DFT result in VASP's r²SCAN, shifted by a fit to the scale of our DFT code's r²SCAN, and partly on a structure that a learned potential relaxed, and DFT didn't."]}, "run_times": {"this_property": ["Our DFT code, r²SCAN single point (12 atoms, 4×4×4 k-mesh): 8 s on 4 vCPUs (Intel Xeon).", "Our DFT code, HSE06 single point with band energies (12 atoms, 32 k-points, bands at 2 k-points): 18 s on 16 vCPUs (Intel Xeon).", "Our DFT code, r²SCAN single point with band energies (12 atoms, 5×5×5 k-mesh, bands at 4 k-points): 9 s on 4 vCPUs (Intel Xeon).", "Our DFT code, r²SCAN DFPT Γ-point phonons, permittivity and Born charges with their ground state (12 atoms, 4×4×4 k-mesh): 43 s on 16 vCPUs (AMD EPYC).", "pydefect, finite-size charge corrections, 14 runs: 2 to 3 s each on 4 vCPUs (AMD EPYC), summing to 29 s.", "Its runs, timed or not, include those on the perfect crystal, and any on an element, but not those behind its hull of competing phases."]}}